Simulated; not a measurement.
{"formula": "Pb2AcPaSe6", "space_group": "R3", "property": "electric field gradients and quadrupole couplings", "method": {"name": "r²SCAN+rVV10", "program": "dft", "known_error": "In our tests on 74 crystals, 83 quadrupole couplings of various elements lay typically 10% from the measured ones, and within 25% four times in five, though small ones can be far off."}, "notes": ["The gradients are for atoms at rest. Vzz is the tensor's principal value of largest size. A site's number counts its element's sites in the structure's order. The gradients are calculated with harder PAW data than usual, which can change the gradients at elements other than Pa by about a tenth.", "Spin–orbit coupling is left out, which can move the gradients at and beside Pb and Pa. In our tests it moved some heavy elements' by next to nothing, and Bi's in Bi₂Se₃ by over half.", "The remaining notes are on the crystal's structure and ground state.", "Few compounds of Pa have been made, so a missing competing phase is likelier than usual.", "Without spin–orbit coupling, the gap in r²SCAN+rVV10 of a compound of Pb, Bi or Po can be far wider than the real one, as it is in PbTe and Bi₂Te₃.", "With spin–orbit coupling a gap in r²SCAN+rVV10 is usually too narrow, so it needn't be nearer the real one than the gap without."], "structure": {"cell": {"a": 7.585, "c": 19.618}, "sites": [["Pb", "3a", 0, 0, 0], ["Pb", "3a", 0, 0, 0.4919], ["Ac", "3a", 0, 0, 0.2016], ["Pa", "3a", 0, 0, 0.6937], ["Se", "9b", 0.004, 0.3774, 0.4336], ["Se", "9b", 0.0476, 0.6662, 0.2704]], "relaxed_in": "r²SCAN+rVV10", "starting_structure": "a calculated one from the Alexandria database"}, "values": {"sites": {"Pb1": {"Vzz_1e21_V_per_m2": -3.87, "asymmetry": 0.0}, "Pb2": {"Vzz_1e21_V_per_m2": 2.99, "asymmetry": 0.0}, "Ac": {"Vzz_1e21_V_per_m2": 9.3, "asymmetry": 0.0}, "Pa": {"Vzz_1e21_V_per_m2": 2.05, "asymmetry": 0.0, "Vzz_axis": "along c"}, "Se1": {"Vzz_1e21_V_per_m2": 8.08, "asymmetry": 0.55}, "Se2": {"Vzz_1e21_V_per_m2": 10.3, "asymmetry": 0.26}}}, "ground_state": {"method": "r²SCAN+rVV10", "program": "dft", "energy_above_hull_meV_per_atom": 83, "magnetic_order": "none"}, "run_times": {"this_property": ["r²SCAN+rVV10 single point with electric field gradients (10 atoms, 5×5×5 k-mesh, 800 eV cutoff): 2.0 min on 16 vCPUs (Intel Xeon)."]}}